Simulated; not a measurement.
{"formula": "Mg5Ag4Au", "space_group": "P4/mmm", "property": "optical response and colour of a metal", "method": {"name": "r²SCAN", "program": "dft", "known_error": "In our tests on 21 metals, its reflectance near 633 nm missed the measured one by 4 percentage points in the median, but by 19 to 28 in copper, TiN and AuAl₂, and in an earlier test by 38 in VN."}, "notes": ["The spectrum is that of independent particles, without local fields or spin–orbit coupling. The free electrons' damping isn't calculated, but taken as 0.1 eV. The transitions between bands are smeared by 0.1 eV, and their lifetimes, which would smooth peaks and dips, are left out.", "A reflectance is a flat surface's at normal incidence, and the colour is that of its mirror reflection in daylight. They and ε are means over polarisations. The film is free-standing and has that mean ε, and the sunlight is AM1.5G. The sphere is far smaller than the wavelength, and a value for a range is a mean over photon energy. The dip is the lowest clear local minimum from 390 to 750 nm, and its place is only rough.", "r²SCAN puts the filled d bands of Ag too high, so any transitions from them begin too low, in a true metal by some tenths of an eV.", "The lowest plasmon is taken as the first energy at which ε₁ rises through zero with an ε₂ under 2, or under 5 if that zero is sharp. The strongest peak of energy loss can lie far higher."], "structure": {"cell": {"a": 3.305, "c": 16.387}, "sites": [["Mg", "1a", 0, 0, 0], ["Mg", "2g", 0, 0, 0.2015], ["Mg", "2g", 0, 0, 0.4038], ["Ag", "2h", 0.5, 0.5, 0.1008], ["Ag", "2h", 0.5, 0.5, 0.3015], ["Au", "1d", 0.5, 0.5, 0.5]], "relaxed_in": "r²SCAN", "starting_structure": "a calculated one from the Alexandria database"}, "values": {"unscreened_plasma_energy_of_free_electrons_eV": 8.06, "least_unscreened_plasma_energy_over_polarisations_eV": 7.9, "polarisation_of_plasmon_and_onset": "none, as they are those of the mean ε", "lowest_plasmon_eV": 7.99, "interband_onset_eV": null, "reflectance_percent": {"450 nm": 84, "550 nm": 79, "633 nm": 74, "650 nm": 72}, "permittivity_at_633_nm": {"ε1": -18, "ε2": 21}, "dip_in_reflectance": {"wavelength_nm": 670, "reflectance_percent": 70}, "interband_ε2": {"0.5 eV": 29, "0.75 eV": 21, "1 eV": 17, "1.25 eV": 12, "1.5 eV": 13, "2 eV": 19, "3 eV": 3.4, "5 eV": 2.5}, "plasmonic_quality_−ε1/ε2_at_633_nm": 0.86, "colour_CIELAB": {"L*": 91, "a*": -2, "b*": -3, "C*": 4}, "sunlight_absorbed_by_an_opaque_piece_percent": 17, "daylight_through_a_10_nm_film_percent": 21, "width_of_hyperbolic_range_eV": 0.0, "absorption_of_a_small_sphere_in_water_um2_per_um3": {"400 to 700 nm": 10, "700 to 1350 nm": 2.8}, "mean_interband_ε2_from_800_to_2500_nm": 17}, "ground_state": {"method": "r²SCAN", "program": "dft", "energy_above_hull_meV_per_atom": 6, "magnetic_order": "none"}, "notes_on_the_results": {"notes": ["The free electrons' plasma energy is 8.06 eV (8.1 across c and 7.9 along c). With the transitions between bands, the lowest plasmon lies at 7.99 eV, where the mean ε₁ rises through zero and ε₂, with the free electrons' part, is 1.3. By axis, the lowest plasmons are: 7.98 eV across c and none under 8 eV along c.", "Up to 8 eV, the mean ε₂ of the transitions between bands has local peaks of 21 at 1.9 eV and 3.4 at 4.5 eV. It is already over 1 at 0.3 eV, the lowest energy that is looked at, so no onset is given. A clear window, in which it stays under 1 just above the plasmon, is looked for only where the plasmon lies under 5 eV.", "Between 0.5 and 5 eV, a small sphere of it in water absorbs with its most prominent peak at 3.92 eV, where its cross-section for each volume is 188 μm² per μm³ and ε is −3.5 + 2.1i for the polarisation that absorbs most. The sphere's plasmon needs ε₁ near −3.5 and a small ε₂."]}, "run_times": {"this_property": ["r²SCAN single point with independent-particle optics (10 atoms, 324 k-points, 162-point k-mesh for the optics, 128 bands, k·p interpolation between the k-points): 61 s on 4 vCPUs (AMD EPYC)."]}}